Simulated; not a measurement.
{"formula": "Ga2SbAs", "space_group": "I-42d", "property": "spin–orbit splittings at the band edges", "method": {"name": "r²SCAN with spin–orbit coupling", "program": "dft", "known_error": "In our tests on 11 semiconductors with no atom heavier than tellurium, r²SCAN's split-off energies were typically 5% under the measured ones (in Carrier and Wei, arXiv:cond-mat/0403409), while its gaps are usually too narrow, and its spin splittings have had only one test against measurement (Sakano et al., arXiv:1205.3005)."}, "notes": ["The bands, and so the gap, were made self-consistent with spin–orbit coupling, with no atom moved.", "The remaining notes are on the crystal's structure and ground state.", "Without spin–orbit coupling, a narrow gap in r²SCAN+rVV10 of a compound of Sb, Te, Hg or Tl can be too wide as well as too narrow.", "With spin–orbit coupling a gap in r²SCAN+rVV10 is usually too narrow, so it needn't be nearer the real one than the gap without."], "values": {"r²SCAN_gap_without_the_coupling_eV": 0.7, "r²SCAN_gap_with_the_coupling_eV": 0.55, "valence_top_at": "Γ", "conduction_bottom_at": "Γ", "valence_split_off_energy_eV": 0.52, "valence_spin_splitting_meV": 0, "valence_spin_splitting_coefficient_α_eV_Å": 0.09, "conduction_spin_splitting_meV": 0, "conduction_spin_splitting_coefficient_α_eV_Å": "under 0.05"}, "measured": ["Measured on GaAs0.5Sb0.5 (alloy, F-43m): band gap 0.81 eV."], "structure": {"cell": {"a": 5.88, "c": 11.716}, "sites": [["Ga", "8d", 0.2749, 0.25, 0.125], ["Sb", "4a", 0, 0, 0], ["As", "4b", 0, 0, 0.5]], "relaxed_in": "r²SCAN+rVV10", "starting_structure": "a calculated one from the Alexandria database"}, "ground_state": {"method": "r²SCAN+rVV10", "program": "dft", "energy_above_hull_meV_per_atom": 16, "magnetic_order": "none"}, "notes_on_the_results": {"notes": ["Without the coupling, the valence edge at Γ has three levels within 46 meV. With it, the second pair of levels there lies 32 meV lower than the first, and the third 536 meV lower. That fits one threefold level which the crystal field has split, with a split-off energy of 518 meV, though the levels' orbitals weren't examined.", "Without the coupling, the conduction edge isn't a threefold level that lies clear of the other bands, so it gets no split-off energy.", "Spins at the valence edge: the band's two branches lie within 1 meV of each other. Near Γ they part by 2αk, with a linear coefficient α of 0.09 eV Å across [0 0 1] and next to nothing along it. The spins turn the opposite way to k as k goes round the point, in Dresselhaus's pattern. Their component along any one axis makes up at most 50% of their squared length, with each direction of k weighted by its splitting squared.", "Spins at the conduction edge: the band's two branches lie within 1 meV of each other. Near Γ they have no splitting that is linear in k, or one with a coefficient under 0.05 eV Å."]}, "run_times": {"this_property": ["r²SCAN single point, 2 runs (8 atoms): 4 s (75 k-points) and 7 s (200 k-points) on 4 vCPUs (AMD EPYC).", "r²SCAN single point with band energies, 2 runs (8 atoms, 147 k-points): 7 s (bands at 3 k-points) and 16 s (bands at 70 k-points) on 4 vCPUs (AMD EPYC).", "r²SCAN+SOC single point with band energies (8 atoms, 75 k-points, with a search for the band edges): 2.4 min on 16 vCPUs (AMD EPYC).", "Together these used 40 vCPU-minutes."]}}